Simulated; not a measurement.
{"formula": "Ag2SnSeS2", "space_group": "Cmc2_1", "property": "quasiparticle band gap", "method": {"name": "G₀W₀ from r²SCAN with the DFT code's correction for the incomplete basis, without phonons or spin–orbit coupling, but for the values that name the coupling", "program": "The DFT code, with the basis correction from", "known_error": "In our tests on 29 compounds of Ag, G₀W₀ from r²SCAN with the basis correction and the self-energy's diagonal alone missed 16 measured band gaps by 0.2 eV on average (by 7% in the median) and by 0.4 at worst, and was too wide in 4 and too narrow in 12. It lay from 0.27 eV below to 0.70 eV above the 13 measured optical gaps, which excitons can lower, and differed from them by 9% in the median. Spin–orbit coupling was included in those tests."}, "notes": ["For the gap with spin–orbit coupling, each band edge is moved as the coupling moves it in r²SCAN."], "structure": {"cell": {"a": 12.276, "b": 7.176, "c": 6.844}, "sites": [["Ag", "8b", 0.174, 0.1447, 0], ["Sn", "4a", 0, 0.3287, 0.4623], ["Se", "4a", 0, 0.3275, 0.8449], ["S", "8b", 0.164, 0.1797, 0.3644]], "relaxed_in": "r²SCAN+rVV10", "starting_structure": "a calculated one from the Alexandria database"}, "values": {"band_gap_eV": 1.16, "gap_type": "direct", "valence_top_at": "Γ", "conduction_bottom_at": "Γ", "least_direct_gap_eV": 1.16, "numerical_error_eV": 0.25, "quasiparticle_weight_at_valence_top": 0.73, "quasiparticle_weight_at_conduction_bottom": 0.76, "gap_between_the_same_states_in_r²SCAN_eV": 0.46, "gap_between_the_same_states_with_bare_exchange_eV": 6.3, "band_gap_with_spin_orbit_eV": 1.15, "least_direct_gap_with_spin_orbit_eV": 1.15}, "ground_state": {"method": "r²SCAN+rVV10", "program": "dft", "energy_above_hull_meV_per_atom": 40, "band_gap_eV": 0.43, "band_gap_with_spin_orbit_eV": 0.42, "magnetic_order": "none"}, "notes_on_the_results": {"notes": ["G₀W₀ starts from r²SCAN without rVV10, whose gap on this structure is 0.46 eV.", "On 128 k-points, with the screening and the empty bands cut off at 100 eV, G₀W₀'s gap is an unconverged 0.82 eV between the final edge states. Extrapolating the mesh, from 48 and 128 points, changes that by +0.04 eV. The DFT code's own correction for the incomplete basis, taken from two further runs on 48 k-points, one without it and one with it and with the program's own choice of bands and screening cutoff, changes it by +0.30 eV. The numerical error is about ±0.25 eV, mostly from the basis. The basis's share of that error isn't measured for this crystal, but is taken as 40% of the correction, and at least 0.25 eV.", "The compact d levels of Ag converge very slowly with the basis in GW, so where they form a band edge, the gap rests on the DFT code's correction for that basis, and may be off by a few tenths of an eV.", "Spin–orbit coupling changes r²SCAN's gap by under 0.02 eV.", "As is usual, this G₀W₀ takes only the self-energy's diagonal, and linearises the quasiparticle equation. The weights Z are from the runs without the basis correction.", "The DFT code gives the quasiparticle levels and their correction for the basis, and our own scripts extrapolate them in k-points and interpolate them onto a denser mesh of k-points."]}, "run_times": {"this_property": ["G₀W₀@r²SCAN quasiparticle energies with their ground state, 2 runs (12 atoms, 765 bands, 100 eV screening cutoff): 45 s (3×3×3 k-mesh) and 94 s (48 k-points) on 16 vCPUs (AMD EPYC).", "G₀W₀@r²SCAN quasiparticle energies with their ground state (12 atoms, 128 k-points, 765 bands, 100 eV screening cutoff): 2.2 min on 60 vCPUs (Intel Xeon).", "r²SCAN+rVV10 single point with band energies, 3 runs (12 atoms, 96 k-points): from 18 s (bands at 1 k-point) to 27 s (bands at 16 k-points) on 4 vCPUs (AMD EPYC), summing to 64 s.", "G₀W₀@r²SCAN quasiparticle energies without the basis correction, with their ground state (12 atoms, 48 k-points, 765 bands, 100 eV screening cutoff): 5.0 min on 4 vCPUs (Intel Xeon).", "G₀W₀@r²SCAN quasiparticle energies with the basis correction, with their ground state (12 atoms, 48 k-points, 466 bands, 100 eV screening cutoff): 4.0 min on 4 vCPUs (Intel Xeon).", "r²SCAN single point, 2 runs (12 atoms): 15 s (36 k-points) and 34 s (128 k-points) on 4 vCPUs (AMD EPYC).", "r²SCAN single point with band energies (12 atoms, 96 k-points, bands at 92 k-points): 16 s on 16 vCPUs (AMD EPYC).", "r²SCAN single point with band energies, 2 runs (12 atoms, 96 k-points): 20 s (bands at 4 k-points) and 23 s (bands at 1 k-point) on 4 vCPUs (AMD EPYC).", "r²SCAN+SOC single point with band energies (12 atoms, 60 k-points, with a search for the band edges over many further k-points): 80 s on 16 vCPUs (AMD EPYC).", "Together these used 4.0 vCPU-hours."]}}